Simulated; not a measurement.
{"formula": "Ba2ScMg3Sn4", "space_group": "P-4m2", "property": "orbital make-up of the electronic states", "method": {"name": "r²SCAN, with Löwdin's projections of the states", "program": "our DFT code", "known_error": "In our tests on 61 crystals, our DFT code and VASP agreed within 0.05 eV on a centre and 1 point on a share nine times in ten, but another choice of orbitals often changes a share by 10 to 60% of itself, and typically moves a centre by 0.1 eV, or by 0.3 for an early metal's d and 0.7 for a metal's p."}, "notes": ["Our DFT code projects the states on free atoms' orbitals, made orthogonal by Löwdin's method, and our own script averages over energy, so counts and shares are approximate.", "A shell's centre is the mean energy of the middle 80% of its filled states, over all its element's atoms, and its marks are the means around their 10% and 90% points. Its count includes its share of the bonds, so a formally empty shell has one too.", "Energies are from the Fermi level, and states are counted down to −17 eV. A shell may have gaps between its marks, so its centre is a mean and needn't be a level. Weight in a distant band can pull a mark far out, and the centre too.", "Densities of states are of both spins, and are converged to about 5%, except beside narrow peaks and in dips. Those at the Fermi level are averaged over about 0.1 eV, so beside a steep edge they take in its tail.", "The rest of the states lies in shells that aren't named, such as most elements' outer s, or in no orbital, as between the atoms. Most metals' empty p shells aren't projected on, so their neighbours' counts and shares take in part of that weight.", "The empty d shell of Ba is projected on for the shares, and not for the counts.", "The d shells of Ba and Sc are wide enough to take in part of the neighbours' states, so their weight in the filled states and at the Fermi level can be too high.", "These states are calculated without spin–orbit coupling, which would split Ba 5p and Sn 5p."], "values": {"filled_shells": {"Ba 5p": {"electrons_per_atom": 6.0, "centre_eV": -14.34, "lower_mark_eV": -14.4, "upper_mark_eV": -14.3}, "Sc 3d": {"electrons_per_atom": 1.7, "centre_eV": -1.85, "lower_mark_eV": -5.0, "upper_mark_eV": -0.9}, "Sn 5s": {"electrons_per_atom": 1.7, "centre_eV": -7.53, "lower_mark_eV": -8.7, "upper_mark_eV": -4.2}, "Sn 5p": {"electrons_per_atom": 3.9, "centre_eV": -2.26, "lower_mark_eV": -4.5, "upper_mark_eV": -1.1}}, "states_at_the_fermi_level_per_eV_per_atom": 0.29, "mean_states_per_eV_per_atom_in_ranges_from_the_fermi_level": {"−1.5 to 0 eV": 0.35, "−0.3 to 0 eV": 0.16, "0 to 0.3 eV": 0.5, "0 to 1.5 eV": 0.72}, "shares_at_the_fermi_level_percent": {"Sc 3d": 28, "Sn 5p": 26, "Ba 5d": 22, "Sn 5s": 4, "the rest": 19}, "states_at_the_fermi_level_per_eV_per_atom_of_its_element": {"Ba 5d": 0.32, "Sc 3d": 0.81, "Sn 5s": 0.031, "Sn 5p": 0.19}}, "structure": {"cell": {"a": 5.002, "c": 11.906}, "sites": [["Ba", "2g", 0, 0.5, 0.2657], ["Sc", "1a", 0, 0, 0], ["Mg", "1b", 0.5, 0.5, 0], ["Mg", "2g", 0, 0.5, 0.6264], ["Sn", "1c", 0.5, 0.5, 0.5], ["Sn", "1d", 0, 0, 0.5], ["Sn", "2g", 0, 0.5, 0.8675]], "relaxed_in": "r²SCAN", "starting_structure": "a calculated one from the Alexandria database"}, "ground_state": {"method": "r²SCAN", "program": "our DFT code", "energy_above_hull_meV_per_atom": 35, "magnetic_order": "none"}, "notes_on_the_results": {"notes": ["Within 1.5 eV of the Fermi level the density of states, per eV and atom and averaged over about 0.1 eV, is highest (1.14) at +1.00 eV. It stays above half of that from +0.63 to +1.43 eV. Within 1.5 eV of the Fermi level it is lowest (0.073) at −0.70 eV."]}, "run_times": {"this_property": ["Our DFT code, r²SCAN single point with density of states, 2 runs (10 atoms, 147 k-points, 1,014-point k-mesh for the density of states): 38 to 40 s each on 16 vCPUs (AMD EPYC).", "Of these, the runs added for the analysis of the shells (methods run: r²SCAN) used 11 vCPU-minutes.", "Of these, the runs added for the analysis of the Fermi level (methods run: r²SCAN) used 10 vCPU-minutes.", "A calculation may also rest on runs that weren't added for it."]}}